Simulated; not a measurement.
{"formula": "LiCoP3O9", "space_group": "P2_12_12_1", "property": "refractive index and optical absorption", "method": {"name": "r²SCAN+U by independent particles, moved to HSE06's gap, without excitons, local fields, phonons or spin–orbit coupling", "program": "dft", "known_error": "We have no test on magnets, and in our tests on 54 other crystals with direct gaps over 1.2 eV, it missed the refractive index measured below the gap by 3% on average."}, "notes": ["In a magnet one shift for all transitions is crude, and those within an ion's own shell, which colour many such crystals, are missing.", "The onsets share the error of HSE06's gap. In our tests on 44 magnetic insulators of 3d metals, HSE06 missed the measured gap, mostly an edge of absorption, by 0.7 eV on average, and was usually too wide.", "The remaining notes are on the crystal's structure and ground state.", "In our tests on oxides, the gap in r²SCAN with a U missed measured ones by 0.5 eV on average, and was about as often too wide as too narrow.", "r²SCAN+U can choose the wrong magnetic order, or give one to a crystal that really has none."], "caution": "The crystal's structure or ground state is in some doubt; see the notes after the results.", "values": {"refractive_index_at_long_wavelengths": 1.64, "electronic_permittivity": 2.68, "refractive_index_at_589_nm": 1.65, "birefringence_at_long_wavelengths": 0.004, "birefringence_at_589_nm": 0.004, "abbe_number": 76, "onset_of_direct_absorption_at_1_per_μm_eV": 6.16, "onset_above_band_gap_eV": 1.25, "onset_of_direct_absorption_at_10_per_μm_eV": 7.75, "direct_absorption_at_589_nm_per_μm": 0, "efficiency_of_an_ideal_solar_cell_0.5_μm_thick_by_direct_absorption_percent": 0.0}, "structure": {"cell": {"a": 8.365, "b": 8.539, "c": 8.646}, "sites": [["Li", "4a", 0.1516, 0.135, 0.3828], ["Co", "4a", 0.1288, 0.857, 0.1567], ["P", "4a", 0.0288, 0.3199, 0.6829], ["P", "4a", 0.1859, 0.4786, 0.1885], ["P", "4a", 0.2019, 0.8088, 0.5586], ["O", "4a", 0.0399, 0.7724, 0.6521], ["O", "4a", 0.0889, 0.6136, 0.1331], ["O", "4a", 0.1055, 0.8737, 0.9173], ["O", "4a", 0.1205, 0.3824, 0.3188], ["O", "4a", 0.1313, 0.191, 0.6214], ["O", "4a", 0.1392, 0.4638, 0.7349], ["O", "4a", 0.1586, 0.8633, 0.4012], ["O", "4a", 0.1895, 0.0932, 0.1558], ["O", "4a", 0.2254, 0.3646, 0.0459]], "relaxed_in": "r²SCAN+U (U = 2.3 eV on Co)", "starting_structure": "a calculated one from the Materials Project"}, "ground_state": {"method": "r²SCAN+U", "program": "dft", "energy_above_hull_meV_per_atom": 0, "magnetic_order": "ferromagnetic", "kind_of_order_is_decided_in_this_method": false}, "notes_on_the_results": {"notes": ["Every transition is moved up by 1.14 eV, which makes the least direct gap 4.90 eV, as in HSE06. That is also its band gap.", "The transition across r²SCAN+U's least direct gap, at Γ, is forbidden or nearly so: its Kane energy 2|p|²/m is under 0.01 eV. No transition at that point up to 3.0 eV higher has a mean Kane energy of 1 eV.", "Direct absorption that is under 1 per μm, but can still matter in a thick piece, begins at the least direct gap of 4.90 eV.", "Up to 12 eV, the mean ε₂, smoothed by 0.1 eV, has a peak of 3.6 at 11.4 eV.", "The remaining notes are on the crystal's structure and ground state.", "The magnetic order is undecided, since the lowest states are too close to rank with confidence.", "The gap depends on the order: in r²SCAN+U and on the same k-points, another state, with opposed spins and no net moment, has a gap that is 0.12 eV wider."]}, "run_times": {"this_property": ["HSE06 single point with band energies (56 atoms, 3×3×3 k-mesh, bands at 7 k-points, spin-polarised): 2.9 min on 32 vCPUs (AMD EPYC).", "r²SCAN+U single point with independent-particle optics (56 atoms, 72 k-points, 36-point k-mesh for the optics, 348 bands, k·p interpolation between the k-points, spin-polarised): 2.9 min on 16 vCPUs (AMD EPYC).", "r²SCAN+U single point with independent-particle optics (56 atoms, 72 k-points, 1 k-point for the optics, 108 empty bands, spin-polarised): 5.2 min on 16 vCPUs (AMD EPYC).", "Together these used 3.7 vCPU-hours."]}}